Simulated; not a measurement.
{"formula": "La4CmN5", "space_group": "I4", "property": "refractive index and optical absorption", "method": {"name": "r²SCAN by independent particles, moved to HSE06's gap, without excitons, local fields, phonons or spin–orbit coupling", "program": "dft", "known_error": "In our test on PbTe, whose gap spin–orbit coupling nearly closes, this method falsely made it a solar cell of 28% efficiency."}, "notes": ["The onsets share the error of HSE06's gap. We have no test on such magnets, and in our tests on four magnetic dioxides of actinides HSE06 missed the measured gap by 0.3 eV on average.", "The remaining notes are on the crystal's structure and ground state.", "Nearly all the compounds of Cm from which the hull is built are copies of like elements' compounds, so a missing competing phase is likelier than usual.", "The ground state's two gaps alone don't show whether spin–orbit coupling has inverted the bands.", "With spin–orbit coupling a gap in r²SCAN is usually too narrow, unless the bands are inverted, so it needn't be nearer the real one than the gap without.", "r²SCAN can choose the wrong magnetic order, or give one to a crystal that really has none."], "caution": "Some of these results are doubtful; see the notes after them.", "structure": {"cell": {"a": 8.172, "c": 5.469}, "sites": [["La", "8c", 0.1015, 0.299, 0], ["Cm", "2a", 0, 0, 0.4954], ["N", "2a", 0, 0, 0.0763], ["N", "8c", 0.0965, 0.294, 0.5449]], "relaxed_in": "r²SCAN", "starting_structure": "a guess, made by putting other elements into another crystal's structure, with its cell estimated from like compounds, by learned potentials and a fit to DFT's volumes"}, "values": {"refractive_index_at_long_wavelengths": 3.0, "electronic_permittivity": 8.99, "refractive_index_at_589_nm": 3.31, "refractive_index_at_589_nm_by_polarisation": {"across c": 3.38, "along c": 3.19}, "birefringence_at_long_wavelengths": 0.367, "birefringence_at_589_nm": 0.188, "abbe_number": null, "onset_of_direct_absorption_at_1_per_μm_eV": 0.85, "onset_above_band_gap_eV": 0.0, "onset_of_direct_absorption_at_10_per_μm_eV": 2.13, "direct_absorption_at_589_nm_per_μm": 8.3, "efficiency_of_an_ideal_solar_cell_0.5_μm_thick_by_direct_absorption_percent": 26.8}, "ground_state": {"method": "r²SCAN", "program": "dft", "energy_above_hull_meV_per_atom": 10, "magnetic_order": "antiferromagnetic"}, "notes_on_the_results": {"notes": ["Spin–orbit coupling takes much of r²SCAN's gap, so this spectrum, which lacks it, may be far from the real one.", "Every transition is moved up by 0.47 eV, which makes the least direct gap 0.85 eV, as in HSE06. That is also its band gap.", "The transition across r²SCAN's least direct gap is allowed: its Kane energy 2|p|²/m is 1.17 eV, as a mean over polarisations (1.8 across c and 0.00 along c). That is summed over the 2 transitions within about 0.03 eV of the lowest.", "Some polarisation reaches 1 per μm at 0.85 eV, and at 2.05 eV all of them do, a spread of 1.21 eV. By axis, it is first reached at 0.85 eV across c and 2.05 eV along c.", "Up to 8 eV, the mean ε₂, smoothed by 0.1 eV, has peaks of 2.3 at 1.1 eV, 6.5 at 3.4 eV and 6.8 at 5.8 eV.", "Light of 589 nm lies above the direct gap, so the index there is the real part of a complex one, which we haven't tested and which can change fast with the wavelength. The mean index rises by 0.0637 from 656 to 486 nm, for an Abbe number of 36.4, which doesn't count, since the crystal absorbs at or near those wavelengths.", "Sunlight (AM1.5G) offers 52.4 mA/cm² above the band gap of 0.85 eV, of which a film 500 nm thick on a mirror, with no reflection at its front, absorbs 51.9. With only the radiative loss of a perfect absorber with that gap, a film's efficiency would be 26.8%. That is as uncertain as the absorption near the edge.", "The shift exceeds the gap that it corrects, so the strength of the absorption near the edge is uncertain. Where that absorption is strong, the index is uncertain too, even at long wavelengths. In a magnet one shift for all transitions is crude, and those within an ion's own shell, which colour many such crystals, are missing. With Cm, spin–orbit coupling could lower the edge by anything from almost nothing to about 1.2 eV, and no value from this spectrum is corrected for that. If p, d or f levels of Cm form a band edge, spin–orbit coupling mixes them, which can shrink the spread between polarisations. r²SCAN misplaces the f levels of La and Cm, so the transitions from or to them are unreliable.", "The remaining notes are on the crystal's structure and ground state.", "In r²SCAN, a gap as narrow as this crystal's is often half the real one, or less."]}, "run_times": {"this_property": ["HSE06 single point with band energies (20 atoms, 36 k-points, bands at 2 k-points, spin-polarised): 3.5 min on 16 vCPUs (AMD EPYC).", "HSE06 single point with band energies (20 atoms, 36 k-points, bands at 2 k-points, spin-polarised): 4.6 min on 32 vCPUs (Intel Xeon).", "PBEsol+U single point, 2 runs (20 atoms, 8 k-points, spin-polarised): 18 s each on 4 vCPUs (Intel Xeon).", "PBEsol+U search for the lowest filling of the orbitals (20 atoms, 8 k-points, spin-polarised, light settings): 16 s on 4 vCPUs (Intel Xeon).", "r²SCAN single point with independent-particle optics, 2 runs (20 atoms, 128 k-points, spin-polarised): 56 s (1 k-point for the optics, 145 empty bands) and 21 min (193 empty bands, k·p interpolation between the k-points) on 16 vCPUs.", "Together these used 9.3 vCPU-hours."]}}